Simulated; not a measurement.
{"formula": "Ta3NbMn2", "space_group": "P4/mmm", "property": "optical response and colour of a metal", "method": {"name": "r²SCAN", "program": "dft", "known_error": "In our tests on 21 metals, its reflectance near 633 nm missed the measured one by 4 percentage points in the median, but by 19 to 28 in copper, TiN and AuAl₂, and in an earlier test by 38 in VN."}, "notes": ["The spectrum is that of independent particles, without local fields or spin–orbit coupling. The free electrons' damping isn't calculated, but taken as 0.1 eV. The transitions between bands are smeared by 0.1 eV, and their lifetimes, which would smooth peaks and dips, are left out.", "A reflectance is a flat surface's at normal incidence, and the colour is that of its mirror reflection in daylight. They and ε are means over polarisations. The film is free-standing and has that mean ε, and the sunlight is AM1.5G. The sphere is far smaller than the wavelength, and a value for a range is a mean over photon energy.", "The lowest plasmon is taken as the first energy at which ε₁ rises through zero with an ε₂ under 2, or under 5 if that zero is sharp. The strongest peak of energy loss can lie far higher. Over 8 eV ε₁ often grazes zero, so the plasmon can be many eV wide, and another zero could have counted. Its energy hasn't been tested against measurement."], "values": {"unscreened_plasma_energy_of_free_electrons_eV": 5.13, "least_unscreened_plasma_energy_over_polarisations_eV": 3.62, "polarisation_of_plasmon_and_onset": "across c", "lowest_plasmon_eV": 21.69, "interband_onset_eV": null, "reflectance_percent": {"450 nm": 56, "550 nm": 57, "633 nm": 57, "650 nm": 58}, "permittivity_at_633_nm": {"ε1": 2.9, "ε2": 28}, "interband_ε2": {"0.5 eV": 35, "0.75 eV": 22, "1 eV": 32, "1.25 eV": 47, "1.5 eV": 35, "2 eV": 28, "3 eV": 23, "5 eV": 14}, "colour_CIELAB": {"L*": 80, "a*": 0, "b*": 1, "C*": 1}, "sunlight_absorbed_by_an_opaque_piece_percent": 39, "daylight_through_a_10_nm_film_percent": 15, "width_of_hyperbolic_range_eV": 0.0, "absorption_of_a_small_sphere_in_water_um2_per_um3": {"400 to 700 nm": 9.8, "700 to 1350 nm": 3.6}, "mean_interband_ε2_from_800_to_2500_nm": 33}, "structure": {"cell": {"a": 3.096, "c": 9.683}, "sites": [["Ta", "1a", 0, 0, 0], ["Ta", "2g", 0, 0, 0.3118], ["Nb", "1d", 0.5, 0.5, 0.5], ["Mn", "2h", 0.5, 0.5, 0.1564]], "relaxed_in": "r²SCAN", "starting_structure": "a calculated one from the Alexandria database"}, "ground_state": {"method": "r²SCAN", "program": "dft", "energy_above_hull_meV_per_atom": 52, "magnetic_order": "none"}, "notes_on_the_results": {"notes": ["The free electrons' plasma energy is 5.13 eV (5.7 across c and 3.6 along c). The plasmon is given for light polarised across c, where the crystal conducts best. That polarisation's ε₁ first rises through zero at 0.94 eV, but with an ε₂ of 27 that is too damped to count as a plasmon. The lowest zero that is sharp, or has little loss, is the plasmon at 21.69 eV.", "Up to 8 eV, the mean ε₂ of the transitions between bands has local peaks of 47 at 1.2 eV and 18 at 4.6 eV. For light polarised across c, the ε₂ of the transitions between bands is already over 1 at 0.3 eV, the lowest energy that is looked at, so no onset is given. A clear window, in which it stays under 1 just above the plasmon, is looked for only where the plasmon lies under 5 eV.", "The absorption of a small sphere of it in water has no strong, clear peak between 0.5 and 5 eV, but rises to 37 μm² per μm³ by 5 eV. The sphere's plasmon needs ε₁ near −3.5 and a small ε₂.", "From 1.31 eV to 1.61 eV, ε₁ is negative for one polarisation and positive for another, and that is the widest of several such stretches. But to count as hyperbolic it has to be larger in size than ε₂ in both, and no such range is 0.05 eV wide. Within that stretch it comes nearest at 1.40 eV, where ε is −4.5 + 39i across c and 12 + 42i along c."]}, "run_times": {"this_property": ["r²SCAN single point with independent-particle optics (6 atoms, 588 k-points, 147-point k-mesh for the optics, 101 bands, k·p interpolation between the k-points): 53 s on 4 vCPUs (AMD EPYC)."]}}